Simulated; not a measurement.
{"formula": "TiCoSi", "space_group": "Pnma", "property": "dilute substitutional solute", "of": {"solute": "As"}, "method": {"name": "r²SCAN supercell, relaxed in a fixed cell and corrected for its strain", "program": "dft", "known_error": "In pure non-magnetic metals, plain r²SCAN missed 22 measured heats of solution by 0.13 eV on average and up to 0.5, 32 changes of volume by 0.6 Å³ and up to 3.8, with transition metals' the worst, and 18 bindings with a vacancy by 0.07 eV and up to 0.2, and all three heats at saturation were 0.3 to 0.7 eV too high; no compound was checked; no magnet was checked in this functional."}, "notes": ["One atom of As took the place of one of Si or Co or Ti in a ferromagnetic supercell of 72 atoms that repeats every 9.9 Å, and the atoms were relaxed in the fixed cell. Each of three unlike sites was calculated.", "The remaining notes are on the crystal's structure and ground state.", "r²SCAN can give a metal moments that are too large, or that the real one lacks, and can choose the wrong order."], "caution": "The crystal's structure or ground state is in some doubt; see the notes after the results.", "structure": {"cell": {"a": 6.064, "b": 3.732, "c": 6.822}, "sites": [["Ti", "4c", 0.0109, 0.25, 0.1922], ["Co", "4c", 0.1498, 0.25, 0.5626], ["Si", "4c", 0.276, 0.25, 0.8856]], "relaxed_in": "r²SCAN", "starting_structure": "a calculated one from the Materials Project"}, "values": {"replaces": "Si", "heat_of_solution_from_its_element_eV": -1.45, "chemical_potential_of_the_replaced_atom_for_that_heat_from_its_element_eV": -1.37, "heat_of_solution_at_saturation_eV": 0.21, "change_of_volume_Å3_per_solute_atom": 1.5}, "ground_state": {"method": "r²SCAN", "program": "dft", "energy_above_hull_meV_per_atom": 0, "magnetic_order": "ferromagnetic"}, "notes_on_the_results": {"notes": ["Its heat of solution on Si is −1.45 eV, counted from black As (space group Cmce, not its usual form), so dissolving it gives off heat. That is for the growth of the host that favours the solute most, with a chemical potential, counted from the element at 0 K, of −1.37 eV for Si, in equilibrium with solid Co₂TiSi from the Materials Project and solid Ti₅Si₃ from the Materials Project. The heat would be 1.12 eV on Co and 2.48 eV on Ti, in the growth that favours each. So those differences needn't be site preferences. The As prefers the site of Si to that of Co by 2.82 eV where the host is grown poorest in Si, the site of Si to that of Co by 1.78 eV where it is poorest in Co, and the site of Si to that of Co by 1.95 eV where it is poorest in Ti. At saturation the heat on Si is 0.21 eV, with chemical potentials, counted from the elements at 0 K, of −0.79 eV for As and −0.50 eV for Si, in equilibrium with solid Co₂TiSi from the Materials Project and solid TiAs from the Materials Project. The higher the heat at saturation, the less dissolves.", "With the As on Si, relaxing moves the nearest atoms: 4 Co by 0.03 Å outwards on average; 5 Ti by 0.02 Å outwards on average. The As ends 0.06 Å off the site, and as nearest neighbours has 4 Co at 2.32 to 2.36 Å and 5 Ti at 2.61 to 2.66 Å. By the cell's stress and the host's bulk modulus, each atom of As would swell the crystal by 1.5 Å³, or 12% of a mean atom's volume. The As has next to no moment. It changes the crystal's net moment by −0.38 μB.", "On Co the As would change the volume by +4.3 Å³, and has 4 Si at 2.42 to 2.62 Å and 6 Ti at 2.64 to 2.92 Å. On Ti it would change the volume by +2.8 Å³, and has 6 Co at 2.48 to 3.31 Å, 6 Si at 2.51 to 3.05 Å and 2 Ti at 2.80 to 3.31 Å.", "No site between the atoms was calculated. Each cell was relaxed again after the As had been pushed 0.3 Å off its place, so that no symmetry could hold it. That gained no more than 0.02 eV. A lower form may still have been missed. Zero-point motion and the entropy of vibrations are left out.", "The remaining notes are on the crystal's structure and ground state.", "Learned potentials relaxed some other structures of this formula and put them higher, and DFT didn't calculate them, so one may still be lower."]}, "run_times": {"this_property": ["Choice of a supercell: 3 s on 16 vCPUs (AMD EPYC).", "r²SCAN single point (12 atoms, 960 k-points, spin-polarised): 2.3 min on 4 vCPUs (AMD EPYC).", "r²SCAN single point, 5 runs (spin-polarised): from 45 s (12 atoms, 960 k-points) to 16 min (72 atoms, 160 k-points) on 16 vCPUs (AMD EPYC), summing to 38 min.", "r²SCAN relaxation in a fixed cell, 9 runs (72 atoms, 18 k-points, spin-polarised): from 2.0 min (5 steps) to 5.3 min (7 steps) on 16 vCPUs (AMD EPYC), summing to 33 min.", "Together these used 19 vCPU-hours.", "Its runs, timed or not, include those on the perfect crystal, but not any shared ones behind its elements' energies and its competing phases."]}}